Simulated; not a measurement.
{"formula": "La2Pt4CuAl3", "space_group": "P-4m2", "property": "orbital make-up of the electronic states", "method": {"name": "r²SCAN, with Löwdin's projections of the states", "program": "our DFT code", "known_error": "In our tests on 61 crystals, our DFT code and VASP agreed within 0.05 eV on a centre and 1 point on a share nine times in ten, but another choice of orbitals often changes a share by 10 to 60% of itself, and typically moves a centre by 0.1 eV, or by 0.3 for an early metal's d and 0.7 for a metal's p."}, "notes": ["Our DFT code projects the states on free atoms' orbitals, made orthogonal by Löwdin's method, and our own script averages over energy, so counts and shares are approximate.", "A shell's centre is the mean energy of the middle 80% of its filled states, over all its element's atoms, and its marks are the means around their 10% and 90% points. Its count includes its share of the bonds, so a formally empty shell has one too.", "Energies are from the Fermi level, and states are counted down to −12 eV, or −17 for La 5d and Al 3p. A shell may have gaps between its marks, so its centre is a mean and needn't be a level. Weight in a distant band can pull a mark far out, and the centre too.", "Densities of states are of both spins, and are converged to about 5%, except beside narrow peaks and in dips. Those at the Fermi level are averaged over about 0.1 eV, so beside a steep edge they take in its tail.", "The rest of the states lies in shells that aren't named, such as most elements' outer s, or in no orbital, as between the atoms. Most metals' empty p shells aren't projected on, so their neighbours' counts and shares take in part of that weight.", "The d shell of La is wide enough to take in part of the neighbours' states, so its weight in the filled states and at the Fermi level can be too high.", "The f shell of La is empty in the free atom, so its count is mixed in from other states, and its weight in the filled states and at the Fermi level depends much on the projection.", "These states are calculated without spin–orbit coupling, which would split Pt 5d."], "values": {"filled_shells": {"La 5d": {"electrons_per_atom": 2.1, "centre_eV": -2.86, "lower_mark_eV": -6.3, "upper_mark_eV": -0.3}, "La 4f": {"electrons_per_atom": 0.2, "centre_eV": -2.27, "lower_mark_eV": -4.8, "upper_mark_eV": -0.2}, "Pt 5d": {"electrons_per_atom": 9.0, "centre_eV": -3.83, "lower_mark_eV": -5.3, "upper_mark_eV": -2.2}, "Cu 3d": {"electrons_per_atom": 9.7, "centre_eV": -2.79, "lower_mark_eV": -4.3, "upper_mark_eV": -1.8}, "Al 3p": {"electrons_per_atom": 2.1, "centre_eV": -3.35, "lower_mark_eV": -6.2, "upper_mark_eV": -0.4}}, "states_at_the_fermi_level_per_eV_per_atom": 0.61, "mean_states_per_eV_per_atom_in_ranges_from_the_fermi_level": {"−1.5 to 0 eV": 0.42, "−0.3 to 0 eV": 0.54, "0 to 0.3 eV": 0.66, "0 to 1.5 eV": 0.56}, "shares_at_the_fermi_level_percent": {"Pt 5d": 27, "Al 3p": 26, "La 5d": 25, "La 4f": 3, "Cu 3d": 2, "the rest": 16}, "states_at_the_fermi_level_per_eV_per_atom_of_its_element": {"La 5d": 0.77, "La 4f": 0.096, "Pt 5d": 0.42, "Cu 3d": 0.11, "Al 3p": 0.53}}, "structure": {"cell": {"a": 4.251, "c": 10.614}, "sites": [["La", "2g", 0, 0.5, 0.2568], ["Pt", "1a", 0, 0, 0], ["Pt", "1b", 0.5, 0.5, 0], ["Pt", "2g", 0, 0.5, 0.6375], ["Cu", "1c", 0.5, 0.5, 0.5], ["Al", "1d", 0, 0, 0.5], ["Al", "2g", 0, 0.5, 0.8753]], "relaxed_in": "r²SCAN", "starting_structure": "a calculated one from the Alexandria database"}, "ground_state": {"method": "r²SCAN", "program": "our DFT code", "energy_above_hull_meV_per_atom": 33, "magnetic_order": "none"}, "notes_on_the_results": {"notes": ["Within 1.5 eV of the Fermi level the density of states, per eV and atom and averaged over about 0.1 eV, is highest (0.75) at +0.40 eV. Within 1.5 eV of the Fermi level it is lowest (0.29) at −1.05 eV."]}, "run_times": {"this_property": ["Our DFT code, r²SCAN single point with density of states (10 atoms, 256 k-points, 1,792-point k-mesh for the density of states): 30 s on 16 vCPUs (AMD EPYC)."]}}